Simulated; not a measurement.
{"formula": "La4Pd12Cu", "space_group": "Im-3m", "property": "electron–phonon coupling and superconductivity", "method": {"name": "Harmonic phonons and their coupling to the electrons by linear response in r²SCAN, without spin–orbit coupling, and then the isotropic Eliashberg equations, with an assumed μ* of 0.13, the conventional value (arXiv:cond-mat/9604124), which we take at the phonons' root mean square energy", "program": "dft", "known_error": "In our tests on 39 superconductors it gave 0.3 to 5.5 times the measured transition temperature, and typically 1.3 times, on 20 its λ was typically 1.5 times the value inferred from experiment, and a few metals that hardly superconduct, or don't, got transitions of up to 12 K."}, "notes": ["The mesh of phonons stands for a supercell 15 Å wide. The electrons' smearing of 0.4 eV, with which the phonons were calculated, can hide a weak charge-density wave. For the sums over the Fermi surface, the phonons and their coupling were interpolated onto a much denser mesh.", "A transition temperature of zero means that none was found down to 0.1 K."], "structure": {"cell": {"a": 8.569}, "sites": [["La", "8c", 0.25, 0.25, 0.25], ["Pd", "12d", 0.25, 0, 0.5], ["Pd", "12e", 0.2887, 0, 0], ["Cu", "2a", 0, 0, 0]], "relaxed_in": "r²SCAN", "starting_structure": "a guess, made by putting other elements into another crystal's structure, and relaxing or resizing it with learned potentials"}, "values": {"electron_phonon_coupling_lambda": 0.12, "lambda_by_the_element_that_moves": {"La": 0.03, "Pd": 0.08, "Cu": 0.01}, "three_lowest_branches_share_of_lambda_percent": 24, "most_strongly_coupled_share_of_the_zone_that_gives_half_of_lambda_percent": 41, "superconducting_temperature_K": 0.0, "superconducting_temperature_at_other_mu_star_K": {"0.10": 0, "0.16": 0}, "superconducting_temperature_anisotropic_K": 0.0, "sommerfeld_coefficient_with_phonon_enhancement_mJ_per_K2_per_mol_of_formula_units": 8.5, "states_of_both_spins_at_fermi_level_per_eV_per_atom": 0.19, "plasma_energy_eV": 3.7, "root_mean_square_fermi_speed_1e6_m_per_s": 0.71, "coupling_weighted_logarithmic_mean_phonon_energy_meV": 8.9, "coupling_weighted_root_mean_square_phonon_energy_meV": 12, "lambda_times_mean_square_phonon_energy_meV2": 17, "phonon_energy_below_which_half_of_lambda_lies_meV": 10, "highest_phonon_energy_meV": 28}, "ground_state": {"method": "r²SCAN", "program": "dft", "energy_above_hull_meV_per_atom": 0, "magnetic_order": "none"}, "notes_on_the_results": {"notes": ["With an eighth of the points on the mesh for the Fermi surface, λ comes out 3% higher. The full mesh's density of states is within 3% of the converged one. The phonons' own mesh wasn't refined."]}, "run_times": {"this_property": ["r²SCAN single point, 2 runs (17 atoms): 11 s (3×3×3 k-mesh) and 36 s (7×7×7 k-mesh) on 4 vCPUs (Intel Xeon).", "r²SCAN relaxation (17 atoms, 5×5×5 k-mesh, 2 steps): 15 s on 16 vCPUs (Intel Xeon).", "r²SCAN DFPT electron–phonon coupling with its ground state, Boltzmann resistivity and Eliashberg equations (17 atoms, 4×4×4 k-mesh, 2×2×2 q-mesh, 12×12×12 fine k- and q-mesh): 22 min on 60 vCPUs (Intel Xeon).", "Together these used 22 vCPU-hours."]}}